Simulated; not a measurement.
{"fragment": "C2H2", "formula": "C2H2", "covered_by": "O*, 4 in the cell, or 3.9 a nm²", "face": "Ru(0001)", "about": "Part of a network of reactions for the thermal atomic layer deposition of Ru on itself. The slab was cut from the crystal at rev-vdW-DF2's lattice (a = 2.711, c = 4.276 Å), and is 6.4 Å thick, with its lowest 50% of atoms held. In rev-vdW-DF2's tests of this slab with Cl, CO and an adatom, a finer k-mesh than the energies' moved an energy of adsorption by up to 0.01 eV (0.5%), a wider cell (where the site was the same) by 0.01 eV (0.6%), and more held layers by 0.07 eV (3.3%), where the percentages are of those energies' mean size.", "method": "Plane-wave PAW DFT in our DFT code. rev-vdW-DF2 made the structures and vibrations, from starts that learned potentials proposed, and r²SCAN+rVV10, optB88-vdW and RPBE are single points on those structures. optB88-vdW is close kin to rev-vdW-DF2, so their agreement shows little. RPBE has no dispersion, so it binds large fragments too weakly, to the slab and to each other. A star marks what is adsorbed. Energies are electronic, with no zero-point energy unless they say so. PET-MAD ran with D3 dispersion. The slab is Ru64, with its lowest 32 atoms held, in a cell of 1.02 nm² by 22.5 Å, with a dipole correction. Its k-mesh is 2×2 shifted for structures and 3×3 shifted for energies, which are extrapolated from a Gaussian smearing of 0.2 eV. Each energy had a search for lower electronic states. rev-vdW-DF2's also tested for a magnet, and the other methods have spin only where it found one. In a bond or a structure the slab's atoms are marked (s) and the layer's (l), and z is from the slab's highest atom under the layer alone. Atoms count as bonded within 1.22 times the sum of their covalent radii plus 0.1 Å, and hollows of different stacking aren't told apart. Wavenumbers are with the slab held still, so by the reduced mass the stretch of a bond to one of its atoms is too low, by up to about half where that atom is much the lighter. The layer is held still too, so the stretch of a heavy atom's bond to one of its light atoms can be several times too low. The layer's copies are spectators, and whatever the equation names is added to them. Every structure has that same count, which stay whole on the slab but are arranged anew, and its energy is taken against the layer alone, as its own search arranged it, which needn't be the lowest way. What is added can squeeze the spectators into the rest of a small cell, which can cost more than on a wide face at this coverage. Only a metal atom that is added, bare or in a complex, may bond to spectators, and not if one of its ligands is their like. Any other bond to one counts as another species, and so as another step. Whether such a layer would form, or last at a process's temperature, isn't tested here.", "the_layer_alone_in_rev-vdW-DF2": {"copies_by_their_bonds": {"O to 3 Ru": 4}}, "known_errors": ["Against 9 binding energies of H, O and small molecules on Ru, Rh and Ir, derived from measurements, the mean absolute error was 0.33 eV (29% of the mean size) in rev-vdW-DF2, 0.49 (43%) in r²SCAN+rVV10, 0.33 (29%) in optB88-vdW and 0.29 (25%) in RPBE. In rev-vdW-DF2, all of them were too strong. RPBE's error is mostly that of NH₃ and two alkanes, which it binds too weakly or not at all. In rev-vdW-DF2, 7 differences between them of over 0.2 eV (0.61 on average) were 25% off, and 100% had the right sign. So rev-vdW-DF2 missed our pass mark (0.2 eV and 25%, with differences under 50% off and 85% right in sign). Trends between faces are barely tested. No measured case had a halogen, a precursor or a large ligand, or was on Mo or a compound.", "That check is of clean faces. Among spectators only two values were checked, water's binding among O on Ru and CO's barrier to burning among O on Rh (with 0.44 of a layer, against the measured 0.5), and the mean absolute error was 0.18 eV (20% of the mean size) in rev-vdW-DF2, 0.33 (37%) in r²SCAN+rVV10, 0.18 (21%) in optB88-vdW and 0.27 (30%) in RPBE. These are too few for a pass.", "A lower arrangement may exist. A fragment that is no step's reactant has seldom had such a start.", "Of 161 random states and tops on covered faces, a search twice as long from another seed found one lower by over 0.1 eV for 29 (18%), by 1.12 eV at most, and only a higher one for 25. It found one for 1 of the 2 that had none.", "In 14 random cases with no spin in the narrower cells, VASP's r²SCAN+rVV10 gave the saddles' heights over their two ends within 0.008 eV of this program's on average (1.0% of their mean size), and 0.04 eV at worst."], "search": "The learned potential PET-MAD relaxed 56 starts, and then 32 changes to the lowest. Another learned potential relaxed the lowest again. DFT relaxed 5 of the proposed structures.", "reaction": "C2H2(g) → C2H2*", "its_energy_eV": {"covered": {"rev-vdW-DF2": -2.7, "r²SCAN+rVV10": -2.88, "optB88-vdW": -2.47, "RPBE": -1.88, "range": "1.00 eV, 40% of their mean size (0.41 eV without RPBE)", "signs": "agree"}, "clean": {"rev-vdW-DF2": -3.22, "r²SCAN+rVV10": -3.5, "optB88-vdW": -3.0, "RPBE": -2.42}}, "rise_from_the_clean_face_eV": {"rev-vdW-DF2": 0.52, "r²SCAN+rVV10": 0.61, "optB88-vdW": 0.53, "RPBE": 0.54, "range": "0.09 eV, 16% of their mean size (0.09 eV without RPBE)", "signs": "agree"}, "in_rev-vdW-DF2": {"bonded": "C to 3 Ru (×2)", "bonded_on_the_clean_face": "C to 3 Ru (×2)", "bonds_to_the_slab_Å": {"C1–Ru(s)": [2.15, 2.16, 2.21], "C3–Ru(s)": [2.17, 2.17, 2.19]}, "own_bonds_Å": {"C1–H2": 1.1, "C1–C3": 1.42, "C3–H4": 1.1}, "bader_charge_e": -0.63, "bader_charges_e": {"C1": -0.42, "H2": 0.09, "C3": -0.39, "H4": 0.1}, "work_function_eV": {"the_layer_alone": 5.46, "with_it": 5.13}, "wavenumbers_cm-1": "216 287 313 422 483 719 815 842 1058 1109 2976 3002", "to_the_nearest_spectators_Å": ["C3–O(l) 4.24", "C3–O(l) 4.24", "C3–O(l) 4.29"], "structure_Å": "C1 0.00 0.00 1.45; H2 0.01 0.59 2.38; C3 -0.03 -1.42 1.50; H4 -0.04 -1.95 2.46; Ru(s) -1.41 -0.71 -0.01; Ru(s) 1.41 -0.75 0.01; Ru(s) -0.04 1.66 0.00; Ru(s) -0.04 -2.98 -0.05; O(l) -4.16 -2.33 1.27; O(l) 2.71 -4.65 1.13; O(l) -2.72 -4.75 1.16"}, "run_times": ["a search for a fragment's layers with the learned potential PET-MAD (82 atoms): 707 s on 16 vCPUs (AMD EPYC).", "anneals by molecular dynamics, and relaxations with a learned potential, and not DFT (68 atoms): 100 s on one shared H100.", "relaxations with a learned potential, and not DFT, 2 runs (68 to 72 atoms): 1 s each on one shared H100.", "rev-vdW-DF2 relaxation of a slab in our DFT code, 9 runs (68 to 72 atoms): 27 to 74 s each on 16 vCPUs (AMD EPYC, Intel Xeon).", "rev-vdW-DF2 single point on a slab in our DFT code, with a search for lower electronic states, 3 runs (68 to 72 atoms): 15 to 281 s each on 16 vCPUs (AMD EPYC).", "a search for a fragment's poses with the learned potential PET-MAD (68 atoms): 68 s on 16 vCPUs (AMD EPYC).", "a search for a fragment's poses among spectators with the learned potential PET-MAD (72 atoms): 137 s on 16 vCPUs (AMD EPYC).", "r²SCAN+rVV10 single point on a slab in our DFT code, with a search for lower electronic states, 2 runs (68 to 72 atoms): 116 to 156 s each on 16 vCPUs (AMD EPYC).", "optB88-vdW single point on a slab in our DFT code, with a search for lower electronic states, 2 runs (68 to 72 atoms): 42 to 187 s each on 16 vCPUs (AMD EPYC, Intel Xeon).", "RPBE single point on a slab in our DFT code, with a search for lower electronic states, 2 runs (68 to 72 atoms): 25 to 104 s each on 16 vCPUs (AMD EPYC, Intel Xeon).", "rev-vdW-DF2 force constants of an adsorbate by finite differences in our DFT code (72 atoms): 565 s on 16 vCPUs (Intel Xeon)."]}